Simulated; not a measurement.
{"film": "amorphous In–Zn oxide (In:Zn = 5:1)", "defect": "one added H", "series": "Added H atoms in amorphous In–Zn oxide (In:Zn = 5:1), from site to site", "method": "Plane-wave PAW DFT in our DFT code, at the one k-point (¼, ¼, ¼) and at the film's own fixed lattice. r²SCAN found the structures, with the middle of a smooth cutoff at 330 eV in the searches and then at 540 eV. HSE06, DD-PBE0 and HISS are single points at those structures, at 510 eV. DD-PBE0 has 1/ε∞ = 0.244 of exact exchange, by the film's calculated ε∞, and HISS is a double range-separated hybrid. An even number of electrons was relaxed without spin, and then tested for a lower magnetic state in r²SCAN, but in the hybrids only at saddles with a narrow gap. \"HSE06, relaxed\" is no single point, but has each structure converged again in HSE06. At each charge DFT relaxed starting structures about the site, and for a full shell that stayed there a learned potential proposed more. The lowest form at the site was taken, which needn't be the lowest in the cell. Where hops were searched, it then settled, step by step, into any lower minimum that it reaches with its electrons kept, either over less than 0.2 eV or, if that minimum is no hop away, by a way no higher than its lowest hop. Values are for the settled form unless they say otherwise. H was searched throughout one sphere, of radius 3.5 Å about an O, so its forms lie at different places. At +1 it's a hydroxyl. At −1 it was searched as H⁻ on metal, and separately as a hydroxyl beside two electrons that metals trap within 4.2 Å of the H, and a level takes the lower of those in each method unless it says otherwise. That second search mostly began by drawing two metals together as the O between them made way. It had no learned potential, hops or settling, so how fast its form arises is unknown, and charge 0 wasn't started from it. A formation energy has the Fermi level at the conduction edge, counts O from ½O₂ and H from ½H₂ at rest, and has Kumagai and Oba's correction for a charge's images. A level (q/q′) is the Fermi level at which those charges tie. Levels are counted from the same method's conduction edge in the perfect cell, with its atoms at rest, so a negative one is in the gap and a positive one in the band. That edge is at Γ, from a 2×2×2 mesh. Electrons that spread over more than a quarter of the atoms are the band's, and give no value. Atoms' shares and charges, lengths and harmonic wavenumbers are r²SCAN's. A free energy adds the ideal gas and three modes for each atom that comes or goes, and no other change in the film's vibrations or edges. To see whether the glass itself had relaxed, each full shell's form was undone, with any missing O put back in the best of up to 25 holes. A form one hop away wasn't, and may include such a gain. It's the end of one of the lowest few hops, and others may end lower. In, Ga and Zn count as bonded to O within 2.65, 2.35 and 2.5 Å, and to H within 2.45, 2.2 and 2.25. A bond to O is broken or made if it passes that by 0.15 Å on both sides. Coordinates are in Å from the O, the vacant site, the H or the middle of two H.", "film's_making": "The film is modelled by 7 cubic, periodic and stoichiometric cells of 174 atoms, with no surface and no hydrogen of their own. A learned potential cooled each from a melt, at 30 K/ps from 1,900 to 700 K, at no pressure. Most compositions were cooled more slowly, but those like this one then tend to crystallise. 1 more of this film's cells was dropped for beginning to crystallise. r²SCAN relaxed the cells to zero pressure, though a cube keeps a shear stress of about 1 GPa, and aged them: it put a vacancy (neutral, and +2) or a proton at each O, or a hydride beside each metal atom, relaxed, undid that and relaxed again, and kept any form that was over 0.04 eV lower with no O–O or metal–metal bond. A wider search can still find lower ones. A sputtered or ALD film isn't made so, and its structure may differ.", "known_errors": "At 34 sites r²SCAN's search was repeated with twice the effort and another seed. Of their 60 forms, 49 kept their energy within 0.05 eV. Seven came out lower, by up to 0.4 eV (about 30% of r²SCAN's gap), and four higher, by up to 0.75. Forms in five compositions were relaxed again in cells eight times as large, in r²SCAN at the lower cutoff and with no new search. Some bare vacancies then gave their electrons to the band, and fell by 0.4 to 1.5 eV (30% of r²SCAN's gap or more), so the small cell can hold forms that a film wouldn't. They were all three neutral ones whose filled level lay within 0.3 eV of the conduction edge, three of 13 from there to 0.7, and seven of nine at +1 within 0.6, but none of 13 deeper forms. With electrons kept at the defect, 39 levels moved by 0.05 eV (root mean square; 4% of that gap), and 81 formation energies by 0.06, but 20 others, in which more than five atoms move over 0.5 Å, by 0.18 (15%). At the same structures, 16 r²SCAN levels differed in VASP by 0.04 eV, and 40 formation energies by 0.07 (root mean squares; 3 and 5% of the gap). From each method's conduction edge, 29 levels lay on average 0.57 eV higher in r²SCAN than in the RPA with G₀W₀'s edge, and 0.40 higher in HSE06 (19 and 14% of G₀W₀'s gap). DD-PBE0's and HISS's differed from the RPA's by 2 and 5% of it (root mean squares), though their gaps are 17% wider. Those tests were made before the hydroxyl was searched at −1. With about twice the starts its energy stayed within 0.05 eV at 17 of 24 sites, fell at six, by up to 0.3 eV (about 25% of r²SCAN's gap), and rose at one, by 0.4. A site then also starts from the whole cell's other minima, which lowered about one in eight, by a median of 0.3 eV and up to 1.2. Others may be missed by as much. In cells eight times as large, 20 forms with two electrons trapped beside one H were relaxed again too. Five of the nine whose filled level lay over r²SCAN's conduction edge or within 0.3 eV of it gave them to the band, but none of 11 deeper ones. With their electrons kept, their levels moved by 0.05 eV (root mean square; 3% of r²SCAN's gap). With the hydroxyl, 13 r²SCAN levels differed in VASP by 0.02 eV (2% of the gap), and 11 lay on average 0.57 eV over the RPA's, HSE06's 0.36 over, DD-PBE0's 0.04 under and HISS's 0.06 over (19, 12, 1 and 2% of G₀W₀'s gap). The correction for images puts its whole charge at the H, which by a model of two point charges lowers its level by about 0.02 eV.", "lab_check": "We found no measured thermodynamic level or formation energy of this defect in an amorphous film, so those and their trends with composition are unchecked. r²SCAN and HSE06 make H a shallow donor in crystalline ZnO, In₂O₃ and β-Ga₂O₃, as H or muonium is observed to be, while DD-PBE0 and HISS put its (+1/−1) level 0.3 eV under β-Ga₂O₃'s conduction edge. In dense amorphous InGaZnO₄ each method makes the lowest H⁺ stabler than the lowest H⁻ up to the conduction edge, in all eight cells, and in HSE06 no neutral atom was stable at any of 58 sites, as measured carriers and muons imply. A hydroxyl beside two trapped electrons, which was searched after that check, is stabler than the cell's lowest H⁺ at the edge in one of them in DD-PBE0 and HISS, and in none in r²SCAN or HSE06. With no bar set, H⁻'s filled level there (at the 50 or so sites where it stood out from the valence band) was on average 27% shallower in HSE06 than a measured state that grows with H but may be OH's, and 3 to 6% deeper in HISS and DD-PBE0. Five of hydrogen's harmonic wavenumbers in crystalline ZnO and In₂O₃ were 5.3% from measured ones in r²SCAN (root mean square, with the stretches' anharmonicity taken out), which just misses our bar of 5%. HSE06's gap of amorphous InGaZnO₄ is 21% under measured ones, and DD-PBE0's and HISS's are 8 to 9% over.", "cell": {"atoms": "In60 Zn12 O102", "side_Å": 13.31, "film's_density_g/cm³": 6.63}, "site": "cell 2, site 81, an O that was chosen at random, apart from its cell's others", "cell's_gap_eV": {"r²SCAN": 0.89, "HSE06": 1.91, "DD-PBE0": 2.54, "HISS": 2.81, "HSE06, relaxed": 1.98}, "calculated_static_permittivity_in_the_correction": 15.4, "charges": [{"charge": "+1", "starting_structures": "53, of which 12 went to another place or bonding", "hydrogen_is": "a hydroxyl", "hydrogen": [{"nearest_O_Å": 0.968, "next_O_Å": 2.59, "between_those_O_Å": 3.3, "nearest_O's_metals": "In at 2.26 Å (6 O), In at 2.28 Å (5 O), In at 2.32 Å (6 O)", "Bader_charge_e": 0.57}], "from_the_chosen_site_Å": 2.52, "film's_change": {"furthest_move": "In by 1.45 Å", "move_over_0.5_Å": "1 In and 2 O", "bonds_broken": "2 In–O", "bonds_made": "2 In–O"}, "atoms_within_3.5_Å_xyz": "H 0.00 0.00 0.00; O -0.80 -0.29 -0.46; O 1.54 -1.27 1.65; In -0.03 -1.63 -2.10; O 0.82 2.27 -1.13; In -1.59 -1.98 0.84; O -1.06 2.15 1.33; In -2.43 1.32 -0.11; In 0.98 2.45 0.92; O 1.97 -1.66 -1.36; O -2.55 -0.16 1.62; O -0.33 -3.11 -0.51; O 1.05 1.31 2.75; O 3.01 1.57 0.56", "H's_wavenumbers_cm⁻¹": [3719, 813, 598], "formation_energy_eV": {"r²SCAN": -1.37, "HSE06": -1.36, "DD-PBE0": -1.07, "HISS": -1.12, "HSE06, relaxed": -1.28}, "of_which_the_images'_correction_in_r²SCAN_eV": 0.08, "to_add_for_a_free_energy_eV": {"for its H, against 0.05 bar of H₂": {"100 °C": 0.43}}}, {"charge": "0", "searched_without": "any start from the hydroxyl beside trapped electrons, which with one electron may be a form too, and the lowest", "starting_structures": "2, of which 1 trapped their charge elsewhere in the film and 1 gave electrons to the conduction band", "no_form": "r²SCAN found none here, and the hybrids weren't tried."}, {"charge": "−1", "searched_as": "H⁻ on metal", "starting_structures": "45, of which 17 gave electrons to the conduction band and 3 went to another place or bonding", "hydrogen_is": "H on metal", "hydrogen": [{"nearest_O_Å": 2.351, "its_metals": "In at 1.92 Å (5 O), In at 1.92 Å (5 O), In at 2.10 Å (5 O)", "Bader_charge_e": -0.48}], "from_the_chosen_site_Å": 1.97, "film's_change": {"furthest_move": "O by 0.43 Å"}, "atoms_within_3.5_Å_xyz": "H 0.00 0.00 0.00; In -1.44 0.92 0.86; In -0.02 -1.87 0.46; In 0.34 0.38 -2.04; O -0.96 1.82 -1.13; O 0.24 -1.72 -1.69; O -1.41 -0.98 1.84; O 1.83 -1.23 1.32; O 1.96 1.36 -1.04; O 0.16 2.12 1.75; In 0.63 2.96 -0.15; In 3.20 0.31 0.41; O -3.25 0.15 0.04; O -2.04 -2.78 -0.21", "H's_wavenumbers_cm⁻¹": [1454, 1253, 702], "highest_filled_Kohn–Sham_level_with_over_8%_on_H,_where_near_or_over_the_valence_edge_eV": {"r²SCAN": -0.79, "HSE06": -1.59, "DD-PBE0": -2.22, "HISS": -2.38, "HSE06, relaxed": -1.64}, "formation_energy_eV": {"r²SCAN": 1.65, "HSE06": 1.55, "DD-PBE0": 1.27, "HISS": 1.17, "HSE06, relaxed": 1.52}, "of_which_the_images'_correction_in_r²SCAN_eV": 0.09, "to_add_for_a_free_energy_eV": {"for its H, against 0.05 bar of H₂": {"100 °C": 0.33, "250 °C": 0.45}}}, {"charge": "−1", "searched_as": "a hydroxyl beside two trapped electrons", "starting_structures": "96, of which 78 gave electrons to the conduction band, 7 trapped their charge elsewhere in the film and 2 went to another place or bonding", "hydrogen_is": "a hydroxyl", "hydrogen": [{"nearest_O_Å": 0.974, "next_O_Å": 2.25, "between_those_O_Å": 2.69, "nearest_O's_metals": "In at 2.10 Å (5 O), In at 2.23 Å (5 O), In at 2.30 Å (5 O)", "Bader_charge_e": 0.58}], "trapped_electrons": {"of_the_highest_filled_level": "In with 4 O has 16% (and gains 0.49 e), In with 5 O has 16% (and gains 0.47 e)", "closest_of_those_metals": "In–In at 2.83 Å, against 3.11 in the perfect film"}, "from_the_chosen_site_Å": 2.44, "film's_change": {"furthest_move": "O by 1.33 Å", "move_over_0.5_Å": "3 O", "bonds_broken": "3 In–O", "bonds_made": "1 In–O"}, "atoms_within_3.5_Å_xyz": "H 0.00 0.00 0.00; O 0.10 -0.93 0.28; O -1.68 0.84 1.25; O 0.96 2.03 0.25; O -1.06 0.38 -1.96; In -0.30 -1.85 -1.57; In 0.17 1.55 2.15; In -1.85 -1.24 1.44; O 2.55 -0.75 -0.37; In 1.92 -1.14 1.55; In -2.27 1.61 -0.57; In 2.37 1.17 -1.07; O 0.60 -0.31 2.91; O -2.28 -1.78 -0.81", "H's_wavenumbers_cm⁻¹": [3581, 924, 742], "trapped_electrons'_Kohn–Sham_level_eV": {"r²SCAN": 0.25, "HSE06": -0.13, "DD-PBE0": -0.72, "HISS": -0.51, "HSE06, relaxed": -0.44}, "formation_energy_eV": {"r²SCAN": 1.7, "HSE06": 1.52, "DD-PBE0": 1.25, "HISS": 1.29, "HSE06, relaxed": 1.43}, "of_which_the_images'_correction_in_r²SCAN_eV": 0.07, "to_add_for_a_free_energy_eV": {"for its H, against 0.05 bar of H₂": {"100 °C": 0.44}}, "relaxed_at_+1,_in_r²SCAN_at_the_lower_cutoff": {"over_the_form_given_at_+1_eV": 1.43, "film's_furthest_atom_from_its_first_place_Å": 0.79}}], "level_(+1/−1)_from_the_conduction_edge_eV": {"r²SCAN": 1.51, "HSE06": 1.44, "DD-PBE0": 1.16, "HISS": 1.15, "HSE06, relaxed": 1.35}, "that_level_with_each_form_at_−1_eV": {"searched as H⁻ on metal": {"r²SCAN": 1.51, "HSE06": 1.45, "DD-PBE0": 1.17, "HISS": 1.15, "HSE06, relaxed": 1.4}, "searched as a hydroxyl beside two trapped electrons": {"r²SCAN": 1.54, "HSE06": 1.44, "DD-PBE0": 1.16, "HISS": 1.21, "HSE06, relaxed": 1.35}}, "stable_charge_at_the_conduction_edge,_before_any_hop": {"r²SCAN": "+1", "HSE06": "+1", "DD-PBE0": "+1", "HISS": "+1", "HSE06, relaxed": "+1"}, "those_methods_agree_on_it": true, "notes": ["At charge +1, the film doesn't go back once the defect is undone, but in r²SCAN stays 0.10 eV over where it began.", "In the second form at −1, in r²SCAN and HSE06, the highest filled level lies over the conduction edge or within 0.3 eV of it, so in a larger cell the band may take its electrons."], "note_on_the_runs": "A run of rough relaxations has up to four, with the time of all and the steps of the longest.", "run_times": ["rough r²SCAN relaxations of a search, in our DFT code, 29 runs (174 to 175 atoms): 39 to 561 s each on 8 vCPUs (AMD EPYC, Intel Xeon).", "relaxations with a learned potential, and not DFT, 2 runs (175 atoms): 4 to 7 s each on one shared H100.", "rough r²SCAN relaxations of a search, in our DFT code, 31 runs (174 to 175 atoms): 92 to 2,886 s each on 4 vCPUs (AMD EPYC, Intel Xeon).", "r²SCAN relaxation and single point, in our DFT code, 5 runs (174 to 175 atoms): 187 to 423 s each on 8 vCPUs (AMD EPYC).", "single points in HSE06, DD-PBE0, HISS, with the search for lower states, in our DFT code, 3 runs (175 atoms): 59 to 65 s each on one H100.", "HSE06 relaxation and single point, in our DFT code, 3 runs (175 atoms): 23 to 33 s each on one H100.", "r²SCAN force constants by finite differences, in our DFT code, 3 runs (175 atoms): 205 to 1,156 s each on 8 vCPUs (AMD EPYC, Intel Xeon).", "the molecule H₂ in each method, in our DFT code (2 atoms): 63 s on one H200.", "single points in HSE06, DD-PBE0, HISS, with the search for lower states, in our DFT code (174 atoms): 1,539 s on 16 vCPUs (Intel Xeon).", "HSE06 relaxation and single point, in our DFT code (174 atoms): 1,966 s on 16 vCPUs (Intel Xeon).", "single points in r²SCAN, HSE06, DD-PBE0, HISS, with the search for lower states, in our DFT code (174 atoms): 3,506 s on 32 vCPUs (AMD EPYC).", "single points in HSE06, with the search for lower states, in our DFT code (174 atoms): 49 s on one H100."]}